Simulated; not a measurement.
{"formula": "Ta4CN3", "space_group": "Pm-3m", "property": "surface energy and work function", "of": {"face": "(2 2 1)", "terminations": ["Ta2CN, with Ta2N2 at 0.74 Å beneath it as cut", "Ta2N2, with Ta2CN at 0.74 Å beneath it as cut"]}, "method": {"name": "r²SCAN on a slab", "program": "dft", "known_error": "In our r²SCAN tests, work functions were 0.2 eV too low on average and up to 0.7 (37 faces of 16 crystals), and five elements' mean surface energies within 21% of measurement; compounds' are untested."}, "notes": ["The surface stress is rough: in our test on one face of a metal, it went from 0.8 to 1.9 N/m with the mesh and the thickness.", "The cut breaks 41.1 Ta–Ta (3.12 Å), 25.7 Ta–N (2.21 Å) and 8.6 Ta–C (2.21 Å) bonds per nm², for the two new faces together.", "The slab's two sides differ, so its energy and stress are their means, and any pair of numbers is in the order of the terminations.", "The slab is bare and stoichiometric. A learned potential (PET-OMat) chose its cut and starting positions, from which r²SCAN relaxed it, with its middle held. A reconstruction may have been missed, and no other thickness was tried.", "The values leave out spin–orbit coupling."], "caution": "Some of these results are doubtful; see the notes after them.", "structure": {"cell": {"a": 4.412}, "sites": [["Ta", "1a", 0, 0, 0], ["Ta", "3c", 0, 0.5, 0.5], ["C", "1b", 0.5, 0.5, 0.5], ["N", "3d", 0.5, 0, 0]], "relaxed_in": "r²SCAN", "starting_structure": "an ordered model of a disordered alloy, made by putting other elements into a structure from the Materials Project or the Crystallography Open Database and relaxing it with the learned potential PET-OMat", "slab": {"atoms": 56, "thickness_A": 10.3, "surface_cell": {"a": 6.24, "b": 9.87, "gamma": 71.6}}}, "values": {"mean_surface_energy_J_per_m2": 2.3, "work_function_eV": [4.59, 4.72], "mean_tensile_surface_stress_averaged_over_directions_N_per_m": 0.4, "outer_atoms_move_out_from_slab_middle_A": [{"N": -0.24, "Ta": -0.29, "C": -0.15}, {"Ta": -0.28, "N": -0.25}]}, "ground_state": {"method": "r²SCAN", "program": "dft", "energy_above_hull_meV_per_atom": 284, "magnetic_order": "none"}, "notes_on_the_results": {"notes": ["Relaxed in a learned potential, the crystal itself gains a little by distorting, which may have lowered this surface energy by up to 0.16 J/m².", "Another cut of this face gives 2.3 J/m², as the mean of its two sides."]}, "run_times": {"this_property": ["The learned potential PET-OMat, first guess at the structure, which DFT may not use (8 atoms): 8 s on 4 vCPUs (Intel Xeon).", "The learned potential PET-OMat, screening and relaxations of candidate slabs, 3 runs (at most 112 atoms): from 38 s (1 face) to 84 s (7 faces) on 16 vCPUs (AMD EPYC), summing to 2.8 min.", "r²SCAN relaxation in a fixed cell, 4 runs (36 k-points, cell with vacuum): from 44 s (40 atoms, 11 steps) to 2.4 min (56 atoms, 10 steps) on 16 vCPUs (AMD EPYC), summing to 6.9 min.", "r²SCAN single point, 4 runs (81 k-points, cell with vacuum): from 21 s (40 atoms) to 89 s (56 atoms) on 16 vCPUs (AMD EPYC), summing to 4.5 min.", "r²SCAN single point, 2 runs (8 atoms): 33 s (2,106 k-points) and 55 s (3,645 k-points) on 4 vCPUs (Intel Xeon).", "Together these used 3.9 vCPU-hours.", "These runs were for 4 cuts of its faces together."]}}